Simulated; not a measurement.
{"series": "A free film of tetragonal (P4₂/nmc) ZrO2 with (101) faces, 6 layers of cations thick, at its crystal's own lattice, with both faces ended alike, doped with 1 × (2 Y for Zr and 1 O vacancy) in the cell", "what_changes": "the ending", "about": "These values are gathered from the members' own records, and the series may have further members that aren't given here. A pair of members is compared in the methods that have both. The methods disagree on it if two put it in opposite orders, each by more than any stated margin, and it's otherwise too close to tell if one is within that margin. Signs are counted likewise. A percentage is null where the mean size is within the margin. Agreement between methods doesn't show that they're right.", "quantities": [{"quantity": "the segregation energy from the middle to the top layer, in eV for each atom of the first-named dopant", "methods_and_checks": ["Single points, in VASP unless another code is named, on r²SCAN+rVV10 structures that the learned potential PET-MAD searched, at 0 K with static nuclei. One-shot HSE06 is HSE06's energy and levels on r²SCAN+rVV10's orbitals, without self-consistency. Each member is in the lowest form that was found to keep its phase and its dopants' depth, and their sites in those needn't be alike. r²SCAN+rVV10's segregation energies, against 4 estimated from annealed surfaces (Y in ZrO2 and Al2O3, Ca in MgO and Mg in Al2O3): 143% off on average (our mark is 50%), and 3 are too large in size; 4 of 4 have the right sign. This missed our marks. Their trends across dopants, and the solution energies, are unchecked. A search with twice the effort, from another seed, found a lower form, by over 0.05 eV a cell, in 3 of 35 of the dopants' depths that keep their phase. The largest gain was 1.05 eV a cell, or 70% of their mean solution energy."], "members": [{"member": "bare", "note": "Its record lists doubts.", "r²SCAN+rVV10": -0.543, "r²SCAN": -0.528, "PBEsol": -0.463, "LDA": -0.462, "one-shot HSE06": -0.528}, {"member": "2 × (H2O taken up) on each face", "note": "Its record lists doubts.", "r²SCAN+rVV10": -0.66, "r²SCAN": -0.615, "PBEsol": -0.555, "LDA": -0.601, "one-shot HSE06": -0.575}], "agreement": {"margin": 0.03, "all methods": {"on_each_member's_sign": {"agree": 2, "disagree": 0}, "on_each_pair's_order": {"agree": 1, "disagree": 0}}, "r²SCAN against r²SCAN+rVV10": {"on_each_member's_sign": {"agree": 2, "disagree": 0}, "on_each_pair's_order": {"agree": 1, "disagree": 0}, "mean_difference": 0.03, "mean_absolute_difference_as_percent_of_the_mean_size": 5.0, "mean_absolute_difference_in_changes_between_members_as_percent_of_their_mean_size": 25.6}, "PBEsol against r²SCAN+rVV10": {"on_each_member's_sign": {"agree": 2, "disagree": 0}, "on_each_pair's_order": {"agree": 1, "disagree": 0}, "mean_difference": 0.0925, "mean_absolute_difference_as_percent_of_the_mean_size": 15.4, "mean_absolute_difference_in_changes_between_members_as_percent_of_their_mean_size": 21.4}, "LDA against r²SCAN+rVV10": {"on_each_member's_sign": {"agree": 2, "disagree": 0}, "on_each_pair's_order": {"agree": 1, "disagree": 0}, "mean_difference": 0.07, "mean_absolute_difference_as_percent_of_the_mean_size": 11.6, "mean_absolute_difference_in_changes_between_members_as_percent_of_their_mean_size": 18.8}, "one-shot HSE06 against r²SCAN+rVV10": {"on_each_member's_sign": {"agree": 2, "disagree": 0}, "on_each_pair's_order": {"agree": 1, "disagree": 0}, "mean_difference": 0.05, "mean_absolute_difference_as_percent_of_the_mean_size": 8.3, "mean_absolute_difference_in_changes_between_members_as_percent_of_their_mean_size": 59.8}}}, {"quantity": "the segregation energy from the middle to the second layer, in eV for each atom of the first-named dopant", "methods_and_checks": ["Single points, in VASP unless another code is named, on r²SCAN+rVV10 structures that the learned potential PET-MAD searched, at 0 K with static nuclei. One-shot HSE06 is HSE06's energy and levels on r²SCAN+rVV10's orbitals, without self-consistency. Each member is in the lowest form that was found to keep its phase and its dopants' depth, and their sites in those needn't be alike. r²SCAN+rVV10's segregation energies, against 4 estimated from annealed surfaces (Y in ZrO2 and Al2O3, Ca in MgO and Mg in Al2O3): 143% off on average (our mark is 50%), and 3 are too large in size; 4 of 4 have the right sign. This missed our marks. Their trends across dopants, and the solution energies, are unchecked. A search with twice the effort, from another seed, found a lower form, by over 0.05 eV a cell, in 3 of 35 of the dopants' depths that keep their phase. The largest gain was 1.05 eV a cell, or 70% of their mean solution energy."], "members": [{"member": "bare", "note": "Its record lists doubts.", "r²SCAN+rVV10": -0.441, "r²SCAN": -0.44, "PBEsol": -0.404, "LDA": -0.405, "one-shot HSE06": -0.437}, {"member": "2 × (H2O taken up) on each face", "note": "Its record lists doubts.", "r²SCAN+rVV10": -0.269, "r²SCAN": -0.252, "PBEsol": -0.287, "LDA": -0.307, "one-shot HSE06": -0.263}], "agreement": {"margin": 0.03, "all methods": {"on_each_member's_sign": {"agree": 2, "disagree": 0}, "on_each_pair's_order": {"agree": 1, "disagree": 0}}, "r²SCAN against r²SCAN+rVV10": {"on_each_member's_sign": {"agree": 2, "disagree": 0}, "on_each_pair's_order": {"agree": 1, "disagree": 0}, "mean_difference": 0.009, "mean_absolute_difference_as_percent_of_the_mean_size": 2.5, "mean_absolute_difference_in_changes_between_members_as_percent_of_their_mean_size": 9.3}, "PBEsol against r²SCAN+rVV10": {"on_each_member's_sign": {"agree": 2, "disagree": 0}, "on_each_pair's_order": {"agree": 1, "disagree": 0}, "mean_difference": 0.0095, "mean_absolute_difference_as_percent_of_the_mean_size": 7.7, "mean_absolute_difference_in_changes_between_members_as_percent_of_their_mean_size": 32.0}, "LDA against r²SCAN+rVV10": {"on_each_member's_sign": {"agree": 2, "disagree": 0}, "on_each_pair's_order": {"agree": 1, "disagree": 0}, "mean_difference": -0.001, "mean_absolute_difference_as_percent_of_the_mean_size": 10.4, "mean_absolute_difference_in_changes_between_members_as_percent_of_their_mean_size": 43.0}, "one-shot HSE06 against r²SCAN+rVV10": {"on_each_member's_sign": {"agree": 2, "disagree": 0}, "on_each_pair's_order": {"agree": 1, "disagree": 0}, "mean_difference": 0.005, "mean_absolute_difference_as_percent_of_the_mean_size": 1.4, "mean_absolute_difference_in_changes_between_members_as_percent_of_their_mean_size": 1.2}}}, {"quantity": "the segregation energy from the second to the top layer, in eV for each atom of the first-named dopant", "methods_and_checks": ["Single points, in VASP unless another code is named, on r²SCAN+rVV10 structures that the learned potential PET-MAD searched, at 0 K with static nuclei. One-shot HSE06 is HSE06's energy and levels on r²SCAN+rVV10's orbitals, without self-consistency. Each member is in the lowest form that was found to keep its phase and its dopants' depth, and their sites in those needn't be alike. r²SCAN+rVV10's segregation energies, against 4 estimated from annealed surfaces (Y in ZrO2 and Al2O3, Ca in MgO and Mg in Al2O3): 143% off on average (our mark is 50%), and 3 are too large in size; 4 of 4 have the right sign. This missed our marks. Their trends across dopants, and the solution energies, are unchecked. A search with twice the effort, from another seed, found a lower form, by over 0.05 eV a cell, in 3 of 35 of the dopants' depths that keep their phase. The largest gain was 1.05 eV a cell, or 70% of their mean solution energy."], "members": [{"member": "bare", "note": "Its record lists doubts.", "r²SCAN+rVV10": -0.102, "r²SCAN": -0.088, "PBEsol": -0.06, "LDA": -0.057, "one-shot HSE06": -0.091}, {"member": "2 × (H2O taken up) on each face", "note": "Its record lists doubts.", "r²SCAN+rVV10": -0.391, "r²SCAN": -0.363, "PBEsol": -0.268, "LDA": -0.294, "one-shot HSE06": -0.311}], "agreement": {"margin": 0.03, "all methods": {"on_each_member's_sign": {"agree": 2, "disagree": 0}, "on_each_pair's_order": {"agree": 1, "disagree": 0}}, "r²SCAN against r²SCAN+rVV10": {"on_each_member's_sign": {"agree": 2, "disagree": 0}, "on_each_pair's_order": {"agree": 1, "disagree": 0}, "mean_difference": 0.021, "mean_absolute_difference_as_percent_of_the_mean_size": 8.5, "mean_absolute_difference_in_changes_between_members_as_percent_of_their_mean_size": 4.8}, "PBEsol against r²SCAN+rVV10": {"on_each_member's_sign": {"agree": 2, "disagree": 0}, "on_each_pair's_order": {"agree": 1, "disagree": 0}, "mean_difference": 0.0825, "mean_absolute_difference_as_percent_of_the_mean_size": 33.5, "mean_absolute_difference_in_changes_between_members_as_percent_of_their_mean_size": 28.0}, "LDA against r²SCAN+rVV10": {"on_each_member's_sign": {"agree": 2, "disagree": 0}, "on_each_pair's_order": {"agree": 1, "disagree": 0}, "mean_difference": 0.071, "mean_absolute_difference_as_percent_of_the_mean_size": 28.8, "mean_absolute_difference_in_changes_between_members_as_percent_of_their_mean_size": 18.0}, "one-shot HSE06 against r²SCAN+rVV10": {"on_each_member's_sign": {"agree": 2, "disagree": 0}, "on_each_pair's_order": {"agree": 1, "disagree": 0}, "mean_difference": 0.0455, "mean_absolute_difference_as_percent_of_the_mean_size": 18.5, "mean_absolute_difference_in_changes_between_members_as_percent_of_their_mean_size": 23.9}}}, {"quantity": "the solution energy in the middle, against the dopants' and the host's own compounds, in eV for each atom of the first-named dopant", "methods_and_checks": ["Single points, in VASP unless another code is named, on r²SCAN+rVV10 structures that the learned potential PET-MAD searched, at 0 K with static nuclei. One-shot HSE06 is HSE06's energy and levels on r²SCAN+rVV10's orbitals, without self-consistency. Each member is in the lowest form that was found to keep its phase and its dopants' depth, and their sites in those needn't be alike. r²SCAN+rVV10's segregation energies, against 4 estimated from annealed surfaces (Y in ZrO2 and Al2O3, Ca in MgO and Mg in Al2O3): 143% off on average (our mark is 50%), and 3 are too large in size; 4 of 4 have the right sign. This missed our marks. Their trends across dopants, and the solution energies, are unchecked. A search with twice the effort, from another seed, found a lower form, by over 0.05 eV a cell, in 3 of 35 of the dopants' depths that keep their phase. The largest gain was 1.05 eV a cell, or 70% of their mean solution energy."], "members": [{"member": "bare", "note": "Its record lists doubts.", "r²SCAN+rVV10": -0.106, "r²SCAN": -0.124, "PBEsol": -0.169, "LDA": -0.178, "one-shot HSE06": -0.179}, {"member": "2 × (H2O taken up) on each face", "note": "Its record lists doubts.", "r²SCAN+rVV10": -0.006, "r²SCAN": 0.006, "PBEsol": -0.095, "LDA": -0.194, "one-shot HSE06": -0.056}], "agreement": {"margin": 0.03, "all methods": {"on_each_member's_sign": {"agree": 1, "disagree": 0, "too_close_to_tell": 1}, "on_each_pair's_order": {"agree": 0, "disagree": 0, "too_close_to_tell": 1}}, "r²SCAN against r²SCAN+rVV10": {"on_each_member's_sign": {"agree": 1, "disagree": 0, "too_close_to_tell": 1}, "on_each_pair's_order": {"agree": 1, "disagree": 0}, "mean_difference": -0.003, "mean_absolute_difference_as_percent_of_the_mean_size": 26.8, "mean_absolute_difference_in_changes_between_members_as_percent_of_their_mean_size": 30.0}, "PBEsol against r²SCAN+rVV10": {"on_each_member's_sign": {"agree": 1, "disagree": 0, "too_close_to_tell": 1}, "on_each_pair's_order": {"agree": 1, "disagree": 0}, "mean_difference": -0.076, "mean_absolute_difference_as_percent_of_the_mean_size": 135.7, "mean_absolute_difference_in_changes_between_members_as_percent_of_their_mean_size": 26.0}, "LDA against r²SCAN+rVV10": {"on_each_member's_sign": {"agree": 1, "disagree": 0, "too_close_to_tell": 1}, "on_each_pair's_order": {"agree": 0, "disagree": 0, "too_close_to_tell": 1}, "mean_difference": -0.13, "mean_absolute_difference_as_percent_of_the_mean_size": 232.1, "mean_absolute_difference_in_changes_between_members_as_percent_of_their_mean_size": 116.0}, "one-shot HSE06 against r²SCAN+rVV10": {"on_each_member's_sign": {"agree": 1, "disagree": 0, "too_close_to_tell": 1}, "on_each_pair's_order": {"agree": 1, "disagree": 0}, "mean_difference": -0.0615, "mean_absolute_difference_as_percent_of_the_mean_size": 109.8, "mean_absolute_difference_in_changes_between_members_as_percent_of_their_mean_size": 23.0}}}, {"quantity": "the solution energy in the top layer, against the dopants' and the host's own compounds, in eV for each atom of the first-named dopant", "methods_and_checks": ["Single points, in VASP unless another code is named, on r²SCAN+rVV10 structures that the learned potential PET-MAD searched, at 0 K with static nuclei. One-shot HSE06 is HSE06's energy and levels on r²SCAN+rVV10's orbitals, without self-consistency. Each member is in the lowest form that was found to keep its phase and its dopants' depth, and their sites in those needn't be alike. r²SCAN+rVV10's segregation energies, against 4 estimated from annealed surfaces (Y in ZrO2 and Al2O3, Ca in MgO and Mg in Al2O3): 143% off on average (our mark is 50%), and 3 are too large in size; 4 of 4 have the right sign. This missed our marks. Their trends across dopants, and the solution energies, are unchecked. A search with twice the effort, from another seed, found a lower form, by over 0.05 eV a cell, in 3 of 35 of the dopants' depths that keep their phase. The largest gain was 1.05 eV a cell, or 70% of their mean solution energy."], "members": [{"member": "bare", "note": "Its record lists doubts.", "r²SCAN+rVV10": -0.649, "r²SCAN": -0.652, "PBEsol": -0.632, "LDA": -0.64, "one-shot HSE06": -0.707}, {"member": "2 × (H2O taken up) on each face", "note": "Its record lists doubts.", "r²SCAN+rVV10": -0.667, "r²SCAN": -0.609, "PBEsol": -0.65, "LDA": -0.795, "one-shot HSE06": -0.631}], "agreement": {"margin": 0.03, "all methods": {"on_each_member's_sign": {"agree": 2, "disagree": 0}, "on_each_pair's_order": {"agree": 0, "disagree": 1}}, "r²SCAN against r²SCAN+rVV10": {"on_each_member's_sign": {"agree": 2, "disagree": 0}, "on_each_pair's_order": {"agree": 0, "disagree": 0, "too_close_to_tell": 1}, "mean_difference": 0.0275, "mean_absolute_difference_as_percent_of_the_mean_size": 4.6, "mean_absolute_difference_in_changes_between_members_as_percent_of_their_mean_size": null}, "PBEsol against r²SCAN+rVV10": {"on_each_member's_sign": {"agree": 2, "disagree": 0}, "on_each_pair's_order": {"agree": 0, "disagree": 0, "too_close_to_tell": 1}, "mean_difference": 0.017, "mean_absolute_difference_as_percent_of_the_mean_size": 2.6, "mean_absolute_difference_in_changes_between_members_as_percent_of_their_mean_size": null}, "LDA against r²SCAN+rVV10": {"on_each_member's_sign": {"agree": 2, "disagree": 0}, "on_each_pair's_order": {"agree": 0, "disagree": 0, "too_close_to_tell": 1}, "mean_difference": -0.0595, "mean_absolute_difference_as_percent_of_the_mean_size": 10.4, "mean_absolute_difference_in_changes_between_members_as_percent_of_their_mean_size": null}, "one-shot HSE06 against r²SCAN+rVV10": {"on_each_member's_sign": {"agree": 2, "disagree": 0}, "on_each_pair's_order": {"agree": 0, "disagree": 0, "too_close_to_tell": 1}, "mean_difference": -0.011, "mean_absolute_difference_as_percent_of_the_mean_size": 7.1, "mean_absolute_difference_in_changes_between_members_as_percent_of_their_mean_size": null}}}, {"quantity": "the change in the top's vacuum level over the bottom's, with the dopants in the top layer, in eV", "methods_and_checks": [{"for": ["bare"], "about": "Single points, in VASP unless another code is named, on r²SCAN+rVV10 structures that the learned potential PET-MAD searched, at 0 K with static nuclei. One-shot HSE06 is HSE06's energy and levels on r²SCAN+rVV10's orbitals, without self-consistency. Each member is in the lowest form that was found to keep its phase and its dopants' depth, and their sites in those needn't be alike. It hasn't been checked against measurements. A search with twice the effort, from another seed, found a lower form, by over 0.05 eV a cell, in 3 of 35 of the dopants' depths that keep their phase. The largest gain was 1.05 eV a cell, or 70% of their mean solution energy. A doped film often has several nearly tied forms, and which is lowest can change the vacuum's step by 1 eV, or as much as its whole size."}, {"for": ["2 × (H2O taken up) on each face"], "about": "Single points, in VASP unless another code is named, on r²SCAN+rVV10 structures that the learned potential PET-MAD searched, at 0 K with static nuclei. One-shot HSE06 is HSE06's energy and levels on r²SCAN+rVV10's orbitals, without self-consistency. Each member is in the lowest form that was found to keep its phase and its dopants' depth, and their sites in those needn't be alike. It hasn't been checked against measurements. A search with twice the effort, from another seed, found a lower form, by over 0.05 eV a cell, in 3 of 35 of the dopants' depths that keep their phase. The largest gain was 1.05 eV a cell, or 70% of their mean solution energy. With hydrogen on the faces, the levels depend on which of several nearly tied arrangements is lowest. In 33 of our first 94 watered films with several forms, those within 0.1 eV of each other differed by over 0.5 eV in the vacuum's step, and by up to 1.9 eV, or 30% of an ionisation energy. A doped film often has several nearly tied forms, and which is lowest can change the vacuum's step by 1 eV, or as much as its whole size."}], "members": [{"member": "bare", "note": "Its record lists doubts.", "r²SCAN+rVV10": -0.49, "r²SCAN": -0.49, "PBEsol": -0.49, "LDA": -0.49}, {"member": "2 × (H2O taken up) on each face", "note": "Its record lists doubts.", "r²SCAN+rVV10": -1.2, "r²SCAN": -1.2, "PBEsol": -1.12, "LDA": -1.13}], "agreement": {"margin": 0.05, "all methods": {"on_each_member's_sign": {"agree": 2, "disagree": 0}, "on_each_pair's_order": {"agree": 1, "disagree": 0}}, "r²SCAN against r²SCAN+rVV10": {"on_each_member's_sign": {"agree": 2, "disagree": 0}, "on_each_pair's_order": {"agree": 1, "disagree": 0}, "mean_difference": 0.0, "mean_absolute_difference_as_percent_of_the_mean_size": 0.0, "mean_absolute_difference_in_changes_between_members_as_percent_of_their_mean_size": 0.0}, "PBEsol against r²SCAN+rVV10": {"on_each_member's_sign": {"agree": 2, "disagree": 0}, "on_each_pair's_order": {"agree": 1, "disagree": 0}, "mean_difference": 0.04, "mean_absolute_difference_as_percent_of_the_mean_size": 4.7, "mean_absolute_difference_in_changes_between_members_as_percent_of_their_mean_size": 11.3}, "LDA against r²SCAN+rVV10": {"on_each_member's_sign": {"agree": 2, "disagree": 0}, "on_each_pair's_order": {"agree": 1, "disagree": 0}, "mean_difference": 0.035, "mean_absolute_difference_as_percent_of_the_mean_size": 4.1, "mean_absolute_difference_in_changes_between_members_as_percent_of_their_mean_size": 9.9}}}]}